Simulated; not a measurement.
{"formula": "KFe(CO3)2", "space_group": "R-3", "property": "magnetic ground state among collinear orders", "method": {"name": "r²SCAN+U (U = 2.5 eV on Fe)", "program": "dft", "known_error": "On oxides and halides with a U in our tests, it told rightly whether a magnet has a net moment or is an antiferromagnet in 158 of 184, missed measured ordered moments by 0.3 μB on average, and gave an order to 10 of 11 that really have none. Its competing phases and elements may have used any of our builds. Put on one zero, their energies agreed within 0.13 meV per atom in nine of ten, but about one magnetic run in fifty ended in another state."}, "notes": ["The moments are spins alone, and a site's is that within a sphere whose radius is about 0.4 of its atom's shortest bond.", "In our tests on oxides, the gap in r²SCAN with a U missed measured ones by 0.5 eV on average, and was about as often too wide as too narrow."], "caution": "Some of these results are doubtful; see the notes after them.", "structure": {"cell": {"a": 4.845, "c": 18.02}, "sites": [["K", "3a", 0, 0, 0], ["Fe", "3b", 0, 0, 0.5], ["C", "6c", 0, 0, 0.2294], ["O", "18f", 0.0455, 0.4331, 0.8979]], "relaxed_in": "r²SCAN+U (U = 2.5 eV on Fe)", "starting_structure": "a calculated one from the Alexandria database"}, "values": {"magnetic_order": "antiferromagnetic", "kind_of_order_is_decided_in_this_method": true, "net_moment_μB_per_formula_unit": 0.0, "site_moments_μB": {"Fe": [4.06, -4.06], "O": [0.05, -0.05]}, "list_of_orders": [{"order": "the ground state's order (spins opposed in 2/3 of the Fe–Fe pairs at 4.84 Å and 1/3 at 6.63 Å)", "energy_meV_per_magnetic_atom": -15.6}, {"order": "spins opposed in 2/3 of the Fe–Fe pairs at 4.84 Å and 2/3 at 6.63 Å", "energy_meV_per_magnetic_atom": -15.6}, {"order": "spins opposed in none of the Fe–Fe pairs at 4.84 Å and all at 6.63 Å", "energy_meV_per_magnetic_atom": 0.0}, {"order": "parallel spins", "energy_meV_per_magnetic_atom": 0}]}, "ground_state": {"method": "r²SCAN+U", "program": "dft", "energy_above_hull_meV_per_atom": 0}, "notes_on_the_results": {"notes": ["By their coarse meshes of k-points, the list's energies can be several meV off.", "Spins are opposed in 2/3 of the Fe–Fe pairs at 4.84 Å and in 1/3 at 6.63 Å. The spins form alternating (101) layers, 4.1 Å apart.", "This is the lowest state found from five collinear starts. The list's distances and energies, per Fe, are from rougher runs with fewer k-points, on the structure relaxed from parallel spins. With the full k-points, and relaxed only where that promised a gain, this state lies 15.6 meV per Fe below parallel spins. Relaxing this order promised next to no gain, so its structure is the one to which the parallel start relaxed. The list leaves out the state without moments, which lies at +3012.", "By our own fit to the orders' energies, the Fe–Fe pairs at 4.84 Å favour opposed spins, yet this order has 1/3 of them parallel. So a non-collinear order, which this search leaves out, may be lower."]}}